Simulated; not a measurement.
{"material": "amorphous Al₀.₉Sr₀.₁O₁.₄₅ on GaN", "family": "amorphous insulators on GaN and silicon carbide", "design": {"channel": "GaN", "host": "Al", "guest": "Sr", "share": 0.1, "nitrogen": 0}, "what": "one cell of amorphous Al₀.₉Sr₀.₁O₁.₄₅", "formula": "Al44Sr5O71", "method": "Quenched from the melt with the learned potential PET-MAD, which also gave the vibrations, and relaxed with its cell in r²SCAN (our DFT code). The gap with vibrations is from one snapshot, so its difference from the gap at rest is noisy. A gap is at Γ. It passes over one filled level for every 20 anions, and up to as many empty ones that are spread over fewer than ten atoms. Our DFT code is version 0.2.0, and VASP is version 6.6.1, in our patched build r10. PET-MAD gives forces in two ways, as the gradient of its energy and by a quicker direct prediction, which needn't agree with it. This cell was quenched with the gradient, and the glasses in the method's own check against measurements with the direct forces. The optical permittivity is from r²SCAN in VASP.", "check_against_measurements": {"summary": "Barriers for holes were compared with 18 photoemission values from three groups, mostly of simple oxides on GaN. A change of insulator within one group's values was 0.63 eV off, against 1.03 eV for predicting no change, but among the metal oxides alone it was hardly better than predicting no change. Barriers for electrons failed the same check (1.6 eV off, no better than no change), and oxynitrides, the interface's own dipole and the other properties are unchecked.", "properties": {"barrier for holes": {"bar": "missed, with an error in a change of 0.63 eV, where 0.5 was allowed and predicting no change gives 1.03", "least_change_taken_as_resolved": "0.65 eV"}}, "failed": {"barrier for electrons": "an error in a change of 1.63 eV, against a bar of 0.50 and 1.60 for predicting no change"}}, "known_limit": "Against 12 measured cases on GaN and SiC, ten of this method's conduction edges were within about 0.8 eV, as often high as low. MgO's was about 3 eV too low, and that of an oxide of Al and Ti 1.5 eV too high. So a change in the barrier for electrons between insulators was no better than predicting none.", "caveats": ["By our own rule, a cell is partly crystallised if its cations' strongest Bragg peak is over half a perfect crystal's. Glassy ones have 0.15 to 0.4 of it, and some lie between.", "The hybrid's gaps of these glasses can miss those of real films by about 2 eV either way. Silica's is 9.9 eV against a measured 8.9 (Afanas'ev and Stesmans, 2000), and MgO's barriers on GaN are 2.3 eV for holes and 0.1 for electrons, against a measured 1.2 and 2.8 (Supardan and colleagues, 2019)."], "quench_ps": 13.8, "partly_crystallised": false, "density_g_cm3": 3.135, "optical_permittivity_zz": 2.718, "gap_ev": {"r2scan": 4.402, "hse06": 5.452, "dielectric_dependent_pbe0": 7.372, "dielectric_dependent_pbe0_with_vibrations": 7.12}, "cations": {"Al": {"anions_around": 4.318, "median_bond_angstrom": 1.794}, "Sr": {"anions_around": 7.2, "median_bond_angstrom": 2.633}}, "largest_force_left_ev_angstrom": 0.03, "structure_from_learned_potential": {"lattice_angstrom": [[11.378, 0.0, 0.0], [0.0, 11.378, 0.0], [0.0, 0.0, 11.378]], "sites_fractional": [["O", 0.4926, 0.9023, 0.7467], ["O", 0.3747, 0.2069, 0.0523], ["Sr", 0.957, 0.7943, 0.1098], ["O", 0.5829, 0.3501, 0.3989], ["O", 0.6366, 0.5999, 0.9417], ["Al", 0.8296, 0.9306, 0.8267], ["Al", 0.1626, 0.2931, 0.4478], ["O", 0.0776, 0.3579, 0.3309], ["O", 0.2603, 0.1684, 0.4802], ["Sr", 0.8526, 0.0859, 0.3124], ["O", 0.1295, 0.0405, 0.3357], ["O", 0.6029, 0.2745, 0.8339], ["Al", 0.9185, 0.3777, 0.3292], ["O", 0.7444, 0.0566, 0.8024], ["Al", 0.8513, 0.3792, 0.6857], ["O", 0.9358, 0.527, 0.2729], ["Al", 0.7024, 0.4322, 0.4565], ["O", 0.1126, 0.5759, 0.846], ["O", 0.3047, 0.6971, 0.424], ["Al", 0.1184, 0.4684, 0.7273], ["Al", 0.8661, 0.3226, 0.0709], ["Al", 0.7002, 0.1309, 0.5983], ["Al", 0.58, 0.0662, 0.137], ["Al", 0.7768, 0.521, 0.9421], ["Al", 0.1398, 0.0738, 0.1832], ["O", 0.1372, 0.5537, 0.1237], ["O", 0.1593, 0.3402, 0.789], ["O", 0.8141, 0.7604, 0.2688], ["Al", 0.4182, 0.1672, 0.5612], ["O", 0.8932, 0.6478, 0.4878], ["Sr", 0.3783, 0.8414, 0.5504], ["O", 0.7254, 0.2825, 0.6488], ["O", 0.4502, 0.1193, 0.4171], ["Al", 0.9578, 0.0832, 0.0016], ["O", 0.718, 0.813, 0.8142], ["Al", 0.6998, 0.8294, 0.194], ["Sr", 0.8151, 0.6532, 0.6831], ["O", 0.8557, 0.0957, 0.5893], ["O", 0.5809, 0.7132, 0.6377], ["O", 0.8449, 0.3722, 0.4624], ["Al", 0.7107, 0.1732, 0.8958], ["Al", 0.4942, 0.2483, 0.9533], ["Al", 0.0369, 0.5402, 0.9827], ["Al", 0.845, 0.9434, 0.5613], ["O", 0.3284, 0.7458, 0.1667], ["Al", 0.4297, 0.3942, 0.4438], ["O", 0.2697, 0.4001, 0.4724], ["O", 0.4332, 0.5383, 0.5113], ["O", 0.065, 0.7296, 0.6329], ["O", 0.3978, 0.3818, 0.282], ["Al", 0.4576, 0.8192, 0.1122], ["O", 0.9932, 0.3871, 0.9873], ["Al", 0.3879, 0.2552, 0.1964], ["Al", 0.0779, 0.911, 0.4029], ["Al", 0.5285, 0.5714, 0.6276], ["O", 0.6921, 0.1379, 0.4419], ["O", 0.5045, 0.4889, 0.7606], ["O", 0.6953, 0.9291, 0.5836], ["O", 0.1482, 0.7561, 0.0141], ["O", 0.8737, 0.2837, 0.2188], ["Al", 0.835, 0.6312, 0.3466], ["Al", 0.1814, 0.0864, 0.5948], ["O", 0.2067, 0.0001, 0.0634], ["Al", 0.1741, 0.8909, 0.9454], ["O", 0.9896, 0.0511, 0.1487], ["O", 0.3326, 0.9205, 0.353], ["O", 0.5058, 0.7945, 0.9601], ["O", 0.9008, 0.612, 0.9796], ["O", 0.0726, 0.2188, 0.5522], ["O", 0.9358, 0.9463, 0.9353], ["Al", 0.2707, 0.5602, 0.4915], ["O", 0.0777, 0.1575, 0.9497], ["O", 0.5477, 0.1115, 0.6441], ["O", 0.9301, 0.9231, 0.4395], ["Al", 0.0626, 0.8889, 0.676], ["Al", 0.1754, 0.6924, 0.7478], ["O", 0.748, 0.8197, 0.0468], ["O", 0.7086, 0.5447, 0.3521], ["Al", 0.587, 0.355, 0.6963], ["O", 0.3655, 0.6067, 0.9692], ["O", 0.6851, 0.9844, 0.2123], ["O", 0.1131, 0.8032, 0.2991], ["O", 0.1996, 0.5625, 0.635], ["O", 0.8416, 0.1919, 0.9854], ["Al", 0.267, 0.7877, 0.3068], ["Al", 0.0323, 0.6055, 0.5401], ["O", 0.7528, 0.4208, 0.0536], ["Al", 0.3004, 0.0701, 0.3593], ["Al", 0.4524, 0.051, 0.7495], ["Al", 0.0504, 0.2841, 0.8767], ["Al", 0.4858, 0.5225, 0.9139], ["O", 0.9036, 0.8828, 0.6931], ["O", 0.0718, 0.052, 0.7036], ["O", 0.9811, 0.4831, 0.6439], ["Al", 0.6252, 0.848, 0.6901], ["Al", 0.5762, 0.1959, 0.3691], ["O", 0.7969, 0.4726, 0.797], ["O", 0.3303, 0.0669, 0.6524], ["Al", 0.0911, 0.5135, 0.2758], ["O", 0.9363, 0.2688, 0.7599], ["O", 0.5677, 0.7524, 0.1918], ["O", 0.5353, 0.1898, 0.2213], ["O", 0.6546, 0.4831, 0.5963], ["O", 0.1227, 0.5693, 0.4172], ["Al", 0.4039, 0.8107, 0.8437], ["Al", 0.2527, 0.654, 0.0628], ["O", 0.4544, 0.9771, 0.1045], ["O", 0.6109, 0.1463, 0.0104], ["O", 0.3214, 0.922, 0.9074], ["Al", 0.3505, 0.0535, 0.0039], ["O", 0.3275, 0.7291, 0.7406], ["O", 0.1308, 0.8402, 0.8046], ["Al", 0.6548, 0.7547, 0.9496], ["Al", 0.9745, 0.1623, 0.6561], ["Sr", 0.5804, 0.4946, 0.1867], ["O", 0.1535, 0.9325, 0.5439], ["O", 0.4923, 0.398, 0.0017], ["O", 0.4242, 0.1219, 0.8762], ["O", 0.464, 0.3126, 0.5877], ["O", 0.2678, 0.1632, 0.2379]]}, "structure_after_r2scan": {"lattice_angstrom": [[11.441, -0.239, -0.133], [-0.239, 11.311, 0.071], [-0.133, 0.071, 11.308]], "sites_fractional": [["O", 0.4945, 0.9027, 0.7447], ["O", 0.3787, 0.1974, 0.0491], ["Sr", 0.9569, 0.8042, 0.1135], ["O", 0.5815, 0.3493, 0.4035], ["O", 0.6386, 0.6011, 0.9432], ["Al", 0.8286, 0.9362, 0.8179], ["Al", 0.1613, 0.2923, 0.4454], ["O", 0.0711, 0.3547, 0.3312], ["O", 0.2559, 0.1679, 0.4754], ["Sr", 0.8494, 0.089, 0.312], ["O", 0.1238, 0.0459, 0.3214], ["O", 0.6004, 0.2716, 0.8312], ["Al", 0.914, 0.3762, 0.3249], ["O", 0.7383, 0.0581, 0.7955], ["Al", 0.858, 0.3743, 0.7063], ["O", 0.9361, 0.5271, 0.269], ["Al", 0.7045, 0.4331, 0.4568], ["O", 0.1132, 0.5752, 0.8434], ["O", 0.3024, 0.6987, 0.42], ["Al", 0.122, 0.4612, 0.7334], ["Al", 0.8647, 0.3287, 0.0683], ["Al", 0.7043, 0.13, 0.6017], ["Al", 0.5791, 0.0659, 0.1398], ["Al", 0.778, 0.5268, 0.9456], ["Al", 0.1291, 0.0883, 0.1606], ["O", 0.1437, 0.5456, 0.1305], ["O", 0.1653, 0.3407, 0.8114], ["O", 0.8165, 0.7604, 0.2688], ["Al", 0.4172, 0.1689, 0.5566], ["O", 0.8963, 0.6374, 0.4884], ["Sr", 0.3823, 0.8454, 0.5431], ["O", 0.7312, 0.284, 0.6555], ["O", 0.4436, 0.126, 0.4115], ["Al", 0.9449, 0.0857, 0.0104], ["O", 0.7191, 0.814, 0.8128], ["Al", 0.7013, 0.8294, 0.1962], ["Sr", 0.8174, 0.6536, 0.6804], ["O", 0.8621, 0.1009, 0.5945], ["O", 0.5802, 0.7157, 0.6336], ["O", 0.8394, 0.3678, 0.4534], ["Al", 0.7065, 0.1713, 0.8924], ["Al", 0.4949, 0.2428, 0.9506], ["Al", 0.0396, 0.5604, 0.9833], ["Al", 0.8459, 0.9492, 0.5584], ["O", 0.3265, 0.7473, 0.1663], ["Al", 0.4308, 0.3966, 0.4378], ["O", 0.272, 0.401, 0.4604], ["O", 0.4334, 0.5409, 0.5071], ["O", 0.0646, 0.7257, 0.632], ["O", 0.4052, 0.385, 0.2741], ["Al", 0.4597, 0.8144, 0.1102], ["O", 0.9894, 0.402, 0.99], ["Al", 0.3923, 0.2569, 0.19], ["Al", 0.072, 0.9159, 0.395], ["Al", 0.5303, 0.5707, 0.6245], ["O", 0.6918, 0.1373, 0.4436], ["O", 0.5071, 0.4898, 0.7599], ["O", 0.6969, 0.9356, 0.5846], ["O", 0.1422, 0.7346, 0.0132], ["O", 0.8733, 0.2798, 0.2132], ["Al", 0.8395, 0.6291, 0.3443], ["Al", 0.1824, 0.0867, 0.5948], ["O", 0.199, 0.9949, 0.0544], ["Al", 0.1764, 0.875, 0.9483], ["O", 0.9757, 0.0305, 0.1507], ["O", 0.3231, 0.9264, 0.3505], ["O", 0.5117, 0.7931, 0.9587], ["O", 0.9018, 0.6238, 0.9783], ["O", 0.0813, 0.2243, 0.5627], ["O", 0.9359, 0.9607, 0.9239], ["Al", 0.2711, 0.5592, 0.4893], ["O", 0.0729, 0.1805, 0.012], ["O", 0.5484, 0.1135, 0.638], ["O", 0.9264, 0.9277, 0.4365], ["Al", 0.0622, 0.8861, 0.675], ["Al", 0.1753, 0.6908, 0.7448], ["O", 0.7501, 0.827, 0.0492], ["O", 0.709, 0.5455, 0.3499], ["Al", 0.5902, 0.356, 0.6943], ["O", 0.37, 0.5999, 0.9757], ["O", 0.682, 0.9831, 0.2157], ["O", 0.1068, 0.8033, 0.2978], ["O", 0.1979, 0.5566, 0.6334], ["O", 0.8383, 0.196, 0.9819], ["Al", 0.2599, 0.7906, 0.303], ["Al", 0.0341, 0.5965, 0.5426], ["O", 0.7531, 0.4246, 0.0569], ["Al", 0.2883, 0.0751, 0.3501], ["Al", 0.4564, 0.0513, 0.7451], ["Al", 0.057, 0.2914, 0.9039], ["Al", 0.4864, 0.5194, 0.9134], ["O", 0.9037, 0.8818, 0.689], ["O", 0.0791, 0.0511, 0.7091], ["O", 0.9824, 0.4718, 0.6502], ["Al", 0.625, 0.8503, 0.6895], ["Al", 0.5768, 0.1963, 0.3699], ["O", 0.7983, 0.4731, 0.8031], ["O", 0.3317, 0.0651, 0.649], ["Al", 0.0903, 0.5103, 0.2768], ["O", 0.9463, 0.2628, 0.7773], ["O", 0.5689, 0.7472, 0.1905], ["O", 0.5393, 0.192, 0.2192], ["O", 0.6545, 0.4846, 0.5956], ["O", 0.1209, 0.5653, 0.4192], ["Al", 0.4078, 0.808, 0.8427], ["Al", 0.2575, 0.6437, 0.0667], ["O", 0.4537, 0.9721, 0.1073], ["O", 0.6112, 0.1416, 0.0087], ["O", 0.3244, 0.9039, 0.9186], ["Al", 0.3506, 0.0439, 0.0039], ["O", 0.3263, 0.7293, 0.7383], ["O", 0.1304, 0.8355, 0.8051], ["Al", 0.6586, 0.7572, 0.9504], ["Al", 0.9847, 0.1642, 0.6668], ["Sr", 0.5815, 0.5009, 0.1831], ["O", 0.1454, 0.9359, 0.5405], ["O", 0.4938, 0.3922, 0.9993], ["O", 0.4217, 0.1124, 0.8735], ["O", 0.4615, 0.3154, 0.5887], ["O", 0.2637, 0.1713, 0.2275]]}, "run_times": ["r²SCAN and HSE06 on the channel's crystal in our DFT code (4 atoms): 11 s on 16 vCPUs (Intel Xeon).", "melt and quench of the insulator on the channel with PET-MAD, 10 runs (302 atoms): 867 to 3,947 s each on 16 vCPUs (AMD EPYC, Intel Xeon).", "r²SCAN relaxation of the stack in our DFT code, 10 runs (392 atoms): 369 to 1,184 s each on 16 vCPUs (Intel Xeon).", "melt, quench and vibrations of the glass with PET-MAD, on its energy's gradient, 6 runs (120 atoms): 3,683 to 3,813 s each on 4 vCPUs (AMD EPYC).", "r²SCAN relaxation of the glass in our DFT code, 6 runs (120 atoms): 91 to 469 s each on 16 vCPUs (AMD EPYC, Intel Xeon).", "levels of the glass in our DFT code, once with HSE06 and twice with dielectric-dependent PBE0, 6 runs (120 atoms): 153 to 472 s each on 16 vCPUs (AMD EPYC, Intel Xeon)."]}